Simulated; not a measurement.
{"formula": "C5H6OS", "space_group": "P2_12_12_1", "property": "electric field gradients and quadrupole couplings", "method": {"name": "r²SCAN+rVV10", "program": "dft", "known_error": "In our tests on 74 crystals, 83 quadrupole couplings of various elements lay typically 10% from the measured ones, and within 25% four times in five, though small ones can be far off."}, "notes": ["The gradients are for atoms at rest. Vzz is the tensor's principal value of largest size. A coupling is the size of eQVzz/h, for the isotope's tabulated quadrupole moment Q (Stone, IAEA, INDC(NDS)-0833, 2021). A site's number counts its element's sites in the structure's order.", "Our tests had no ²H. Where water or a CH₃, NH₃ or NH₄ group turns, a measured coupling is an average, and can be far smaller.", "The remaining notes are on the crystal's structure and ground state.", "In a crystal of molecules, the gap in r²SCAN+rVV10 was typically 35 to 45% narrower than by G₀W₀ in our tests."], "caution": "Some of these results are doubtful; see the notes after them.", "values": {"sites": {"C1": {"Vzz_1e21_V_per_m2": 1.69, "asymmetry": 0.75}, "C2": {"Vzz_1e21_V_per_m2": -2.77, "asymmetry": 0.51}, "C3": {"Vzz_1e21_V_per_m2": -2.23, "asymmetry": 0.07}, "C4": {"Vzz_1e21_V_per_m2": 4.56, "asymmetry": 0.03}, "C5": {"Vzz_1e21_V_per_m2": 1.74, "asymmetry": 0.39}, "H1": {"Vzz_1e21_V_per_m2": 2.99, "asymmetry": 0.07, "isotope": "2H", "quadrupole_coupling_size_MHz": 0.206, "highest_NQR_line_MHz": 0.158}, "H2": {"Vzz_1e21_V_per_m2": 2.95, "asymmetry": 0.11, "isotope": "2H", "quadrupole_coupling_size_MHz": 0.204, "highest_NQR_line_MHz": 0.159}, "H3": {"Vzz_1e21_V_per_m2": 2.66, "asymmetry": 0.09, "isotope": "2H", "quadrupole_coupling_size_MHz": 0.184, "highest_NQR_line_MHz": 0.142}, "H4": {"Vzz_1e21_V_per_m2": 2.85, "asymmetry": 0.06, "isotope": "2H", "quadrupole_coupling_size_MHz": 0.197, "highest_NQR_line_MHz": 0.151}, "H5": {"Vzz_1e21_V_per_m2": 2.66, "asymmetry": 0.08, "isotope": "2H", "quadrupole_coupling_size_MHz": 0.184, "highest_NQR_line_MHz": 0.142}, "H6": {"Vzz_1e21_V_per_m2": 2.75, "asymmetry": 0.09, "isotope": "2H", "quadrupole_coupling_size_MHz": 0.19, "highest_NQR_line_MHz": 0.147}, "O": {"Vzz_1e21_V_per_m2": 17.2, "asymmetry": 0.82, "Vzz_axis": "at 32° to its shortest bond (to C)", "isotope": "17O", "quadrupole_coupling_size_MHz": 10.6, "highest_NQR_line_MHz": 2.9}, "S": {"Vzz_1e21_V_per_m2": 16.4, "asymmetry": 0.52, "isotope": "33S", "quadrupole_coupling_size_MHz": 27.6, "highest_NQR_line_MHz": 14.4}}}, "structure": {"cell": {"a": 6.542, "b": 6.971, "c": 11.465}, "sites": [["C", "4a", 0.0244, 0.1222, 0.3044], ["C", "4a", 0.0892, 0.0042, 0.393], ["C", "4a", 0.1393, 0.0268, 0.7656], ["C", "4a", 0.1985, 0.5688, 0.9913], ["C", "4a", 0.217, 0.0813, 0.8712], ["H", "4a", -0.0034, 0.0703, 0.7266], ["H", "4a", 0.1138, 0.7058, 0.2021], ["H", "4a", 0.1699, 0.7235, 0.9898], ["H", "4a", 0.1408, 0.1775, 0.9313], ["H", "4a", 0.1941, 0.4653, 0.5615], ["H", "4a", 0.2628, 0.5232, 0.9082], ["O", "4a", 0.0114, 0.4664, 0.0061], ["S", "4a", 0.2004, 0.127, 0.1936]], "relaxed_in": "r²SCAN+rVV10", "starting_structure": "a measured one from the Crystallography Open Database"}, "ground_state": {"method": "r²SCAN+rVV10", "program": "dft", "energy_above_hull_meV_per_atom": 227, "magnetic_order": "none"}, "notes_on_the_results": {"notes": ["By Löwdin's projections, O's p orbital along the axis of Vzz holds 1.25 electrons, and the two across it 1.73 each on average. These counts move charge from anions to cations, so they compare only between sites with like neighbours, and to about 0.03 electron. In our tests such counts followed large changes of a gradient, but not always those of about 10%.", "Where the asymmetry is near 1, Vzz's sign and axis say little."]}, "run_times": {"this_property": ["r²SCAN+rVV10 single point with electric field gradients (52 atoms, 72 k-points): 19 s on 16 vCPUs (Intel Xeon).", "r²SCAN+rVV10 single point (52 atoms, 72 k-points): 31 s on 16 vCPUs (Intel Xeon).", "Together these used 13 vCPU-minutes."]}}